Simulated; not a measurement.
{"formula": "Fr2MoF5", "space_group": "P4/mmm", "property": "Bader charges", "method": {"name": "r²SCAN+U (U = 2.7 eV on Mo), with Bader's analysis of the density", "program": "our DFT code", "known_error": "In our tests on over 100 crystals, our DFT code's and VASP's mean charges of an element differed by 0.01 e in the median, and by about 0.3 e at most, in perchlorates, where our DFT code's match a calculation with all the electrons."}, "notes": ["A Bader charge is not an oxidation state: in a salt it's usually smaller, and in an alloy it also counts how the atoms share the space.", "Our own script averages the atoms' charges, and gives any maximum of the density on a bond between two like atoms of a non-metal or metalloid to those atoms.", "The values leave out spin–orbit coupling.", "The remaining notes are on the crystal's structure and ground state.", "Nearly all the compounds of Fr from which the hull is built are copies of like elements' compounds, so a missing competing phase is likelier than usual.", "The gap in r²SCAN+U may be too narrow, but a U on Mo or W can also open a gap in a crystal that is really a metal.", "r²SCAN+U can choose the wrong magnetic order, or give one to a crystal that really has none."], "structure": {"cell": {"a": 6.821, "c": 4.194}, "sites": [["Fr", "2e", 0, 0.5, 0.5], ["Mo", "1a", 0, 0, 0], ["F", "1b", 0, 0, 0.5], ["F", "4j", 0.2126, 0.2126, 0]], "relaxed_in": "r²SCAN+U (U = 2.7 eV on Mo)", "starting_structure": "a guess, made by putting other elements into another crystal's structure, with its cell estimated from like compounds, by learned potentials and a fit to DFT's volumes"}, "values": {"mean_charges_e": {"Fr": 0.94, "Mo": 2.14, "F": -0.81}, "mean_basin_volumes_Å3": {"Fr": 39.3, "Mo": 12.4, "F": 16.1}}, "ground_state": {"method": "r²SCAN+U", "program": "our DFT code", "energy_above_hull_meV_per_atom": 0, "magnetic_order": "antiferromagnetic"}, "notes_on_the_results": {"notes": ["The basins leave out 12% of the cell, where the density is under 0.001 electrons per bohr³."]}, "run_times": {"this_property": ["Our DFT code, r²SCAN+U single point with Bader charges (16 atoms, 96 k-points, spin-polarised): 95 s on 4 vCPUs (Intel Xeon)."]}}